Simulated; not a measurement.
{"formula": "VSiF6", "space_group": "R-3", "property": "infrared spectrum", "method": {"name": "r²SCAN+U (U = 1 eV on V), from the harmonic vibrations at Γ and the Born charges, with those charges from Berry phases, and with the electronic permittivity in HSE06", "program": "dft", "known_error": "In our tests of r²SCAN on 200 measured infrared and Raman lines of 41 crystals, half of the frequencies were within 1.6% and nine in ten within 7%, soft ones worst, but no intensity was compared with a measurement; none of those tests was on a magnet."}, "notes": ["In our tests HSE06's electronic permittivity was 5% below the measured one in MnO, and 7 to 25% below PBEsol+U's in four oxides.", "By symmetry, the optical modes are 3Ag + 3Eg, seen in Raman spectra alone; and 4Au + 4Eu, seen in infrared spectra alone.", "Only a few kinds of bond are examined in naming a mode's motion, so it may also stretch others.", "The lines are at their harmonic, transverse frequencies. Stability away from Γ wasn't calculated. Intensities are areas, averaged over directions and for a mole of the formula as it's written. A relative one has the largest as 100, and is null where symmetry forbids the line. Brackets give the direction of the field that is absorbed. Only the main shares of the kinetic energy are given.", "The remaining notes are on the crystal's structure and ground state.", "In our tests on five chlorides and bromides, the gap in r²SCAN with a U was up to 1.5 eV too narrow. We have tested no fluoride, whose gap may be several eV too narrow.", "r²SCAN+U can choose the wrong magnetic order, or give one to a crystal that really has none."], "caution": "The crystal's structure or ground state is in some doubt; see the notes after the results.", "values": {"infrared_active_lines": 8, "strongest_line_cm-1": 702, "its_intensity_km_per_mol": 1402, "total_intensity_km_per_mol": 2883, "highest_polar_longitudinal_frequency_cm-1": 855, "lines": [{"frequency_cm-1": 133, "symmetry": "Eg", "relative_intensity": null, "raman_active": true, "kinetic_energy": "F 100%", "motion": "turns SiF₆ groups"}, {"frequency_cm-1": 198, "symmetry": "Ag", "relative_intensity": null, "raman_active": true, "kinetic_energy": "F 100%", "motion": "turns SiF₆ groups"}, {"frequency_cm-1": 241, "symmetry": "Au (∥ c)", "relative_intensity": 6, "raman_active": false, "kinetic_energy": "F 58%, V 41%"}, {"frequency_cm-1": 243, "symmetry": "Eu (⊥ c)", "relative_intensity": 5, "raman_active": false, "kinetic_energy": "F 77%, V 23%", "motion": "bends SiF₆ groups"}, {"frequency_cm-1": 302, "symmetry": "Eu (⊥ c)", "relative_intensity": 15, "raman_active": false, "kinetic_energy": "F 53%, V 43%"}, {"frequency_cm-1": 340, "symmetry": "Au (∥ c)", "relative_intensity": 10, "raman_active": false, "kinetic_energy": "F 78%, V 22%", "motion": "bends SiF₆ groups"}, {"frequency_cm-1": 391, "symmetry": "Ag", "relative_intensity": null, "raman_active": true, "kinetic_energy": "F 100%", "motion": "bends SiF₆ groups"}, {"frequency_cm-1": 408, "symmetry": "Eg", "relative_intensity": null, "raman_active": true, "kinetic_energy": "F 100%", "motion": "bends SiF₆ groups"}, {"frequency_cm-1": 488, "symmetry": "Au (∥ c)", "relative_intensity": 0, "raman_active": false, "kinetic_energy": "F 61%, Si 29%", "motion": "bends SiF₆ groups"}, {"frequency_cm-1": 507, "symmetry": "Eu (⊥ c)", "relative_intensity": 13, "raman_active": false, "kinetic_energy": "F 63%, Si 29%", "motion": "bends SiF₆ groups"}, {"frequency_cm-1": 515, "symmetry": "Eg", "relative_intensity": null, "raman_active": true, "kinetic_energy": "F 100%", "motion": "stretches Si–F antisymmetrically"}, {"frequency_cm-1": 702, "symmetry": "Eu (⊥ c)", "relative_intensity": 100, "raman_active": false, "kinetic_energy": "Si 52%, F 48%", "motion": "stretches Si–F antisymmetrically"}, {"frequency_cm-1": 704, "symmetry": "Ag", "relative_intensity": null, "raman_active": true, "kinetic_energy": "F 100%", "motion": "stretches Si–F symmetrically"}, {"frequency_cm-1": 710, "symmetry": "Au (∥ c)", "relative_intensity": 55, "raman_active": false, "kinetic_energy": "Si 55%, F 44%", "motion": "stretches Si–F antisymmetrically"}]}, "structure": {"cell": {"a": 4.933, "c": 13.118}, "sites": [["V", "3a", 0, 0, 0], ["Si", "3b", 0, 0, 0.5], ["F", "18f", 0.027, 0.2925, 0.5744]], "relaxed_in": "r²SCAN+U (U = 1 eV on V)", "starting_structure": "a calculated one from the Alexandria database"}, "ground_state": {"method": "r²SCAN+U", "program": "dft", "energy_above_hull_meV_per_atom": 0, "magnetic_order": "ferromagnetic", "kind_of_order_is_decided_in_this_method": false}, "notes_on_the_results": {"notes": ["The Born charges, as means over directions and each element's atoms, are 2.19 for V, 3.77 for Si and −0.99 for F. A line's dipole needn't follow from the mean Born charges, since their principal values run from −1.66 to −0.63 for F.", "The remaining notes are on the crystal's structure and ground state.", "The magnetic order is undecided, since the lowest states are too close to rank with confidence.", "The gap depends on the order: in r²SCAN+U and on the same k-points, another state, with opposed spins and no net moment, has a gap that is 0.12 eV wider."]}, "run_times": {"this_property": ["r²SCAN+U finite-difference Γ-point phonons with their ground state (8 atoms, 100 k-points, spin-polarised): 18 s on 16 vCPUs (AMD EPYC).", "r²SCAN+U single point with Berry-phase polarisation, 9 runs (8 atoms, 5×5×5 k-mesh, spin-polarised): 6 to 35 s each on 4 vCPUs, summing to 3.0 min.", "HSE06 single point (8 atoms, 3×3×3 k-mesh, spin-polarised): 6 s on 16 vCPUs (Intel Xeon).", "HSE06 DFPT permittivity and Born charges with their ground state (8 atoms, 3×3×3 k-mesh, further k-points of its own for the field's response, spin-polarised): 43 s on 16 vCPUs (AMD EPYC).", "Together these used 30 vCPU-minutes."]}}